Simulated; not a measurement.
{"title": "On chlorinated monoclinic HfO₂(-111), with 9.2 Cl per nm², one Hf atom takes 2 SMe₂", "sort": "ligand addition", "process": "A model of a step in thermal atomic layer etching. Materials and reagents are varied systematically, so this pair needn't be a known or workable etch.", "surface": "chlorinated monoclinic HfO₂(-111), with 9.2 Cl per nm². The reacting atom is one of the top Hf atoms, chosen for its bonds to Cl. As prepared it has 4 O and 3 Cl as neighbours, of which no Cl is terminal. But the starting surface here is a rebuilt form that a search found, 0.76 eV below the prepared one in r²SCAN+rVV10, in which the Hf atom has already come out onto the surface, 3.2 Å from its site, and has 5 Cl and 1 O as neighbours. Some O and Cl have also changed sites.", "notation": "Each energy is that of its equation's right side less the left, so it's negative where energy is released. What isn't in square brackets is a gas. SMe₂ is dimethyl sulfide.", "series": [{"series": "On chlorides, heavier halides and chlorinated surfaces, a metal atom takes 2 SMe₂", "what_changes": "the surface", "here": "chlorinated monoclinic HfO₂(-111), with 9.2 Cl per nm²"}, {"series": "On chlorinated monoclinic HfO₂(-111), with 9.2 Cl per nm², one Hf atom takes 2 of a neutral base", "what_changes": "the ligand", "here": "SMe₂"}, {"series": "On chlorinated monoclinic HfO₂(-111), with 9.2 Cl per nm², one Hf atom takes one SMe₂ after another", "what_changes": "their number", "here": 2}], "method": {"slab": "The slab was cut from the bulk crystal, with 3 trilayers, of which the lowest is held. Some of the top layer's O were each exchanged for two Cl, at places that were sought with the learned potential PET-MAD and ranked in r²SCAN+rVV10. Its back has the same ending, which is held too. For this record DFT relaxed all but the 42 held atoms of the slab's 120 (Hf₃₆O₆₀Cl₂₄), in a periodic cell of 11.87 by 12.09 Å at 114° (1.31 nm²) that is 30 Å high.", "dft": "Plane-wave PAW DFT in our DFT code, with a cutoff of 570 eV (around which the plane waves fade out), the Γ point alone, Gaussian smearing of 0.02 eV and a dipole correction. Each gas is one molecule in a box, at the same cutoff. Structures were converged on r²SCAN+rVV10's own forces, to 0.03 eV/Å unless a doubt says otherwise, by our optimiser, in which a learned potential only chooses the next point. Each energy is then a single point with a search for lower electronic states, magnetic ones included. The values in HSE06-D3(BJ), rev-vdW-DF2, RPBE and ωB97M-V are such single points on r²SCAN+rVV10's structures, and not those methods' own minima or saddles. RPBE has no dispersion term, so can put a state that dispersion binds, as it does a large adsorbed molecule, far too high.", "search": "Each changed surface was searched with the potential PET-MAD-S 1.6, learned from r²SCAN without spin, with D3(BJ) added, in 288 to 528 relaxations from random starts, short hot dynamics, ligands placed anew and hops of anions. Only forms in which every ligand is whole and bonded to the reacting atom, and no other metal atom has moved by over 1.6 Å, were counted. Those counts include a deeper search, from new starts and with more moves of anions, for the starting surface and the surface without its Hf atom and 4 Cl. The prepared surface stays the start unless DFT puts another form over 0.1 eV lower. The vacancy was also searched without the limit on moves, which gained 0.1 eV at most. More starts were then made from these states' forms and their relatives' (with other ligands, or more or fewer, on this slab or a like one), and most were first relaxed and ranked with a second learned potential. Such a start led DFT to the given form of [the starting surface]. This record's counts and times leave out that ranking, and the starts that weren't kept. Molecules' shapes and spins were searched with the learned potential OrbMol-v2. DFT relaxed the lowest one or few of each, and its own lowest is given. A lower form may exist."}, "known_errors": ["This sort of step hasn't been checked against measurements on surfaces.", "A search with twice the effort and another seed led DFT to a form of one of the changed surfaces over 0.1 eV lower in 11 of 46 repeated cases (by up to 1.33 eV). Those repeats were made without any deeper search. On halides, slabs with 1.5 to 2.1 times the atoms changed 12 cases' energies by 0.076 eV on average (2.1% of their mean size), and by at most 0.22. VASP, on the same structures and where it found the same total moments, changed 26 cases' energies by 0.035 eV on average (1.3% of their mean size), and by at most 0.18. A finer k-mesh changed 24 cases' energies by 0.007 eV on average (0.2% of their mean size), and by at most 0.08.", "With two or more ligands on the atom, one search alone can miss a far lower form. ", "Molecules and crystals passed our check of the changes between like cases, against measured or tabulated enthalpies, which include the vibrations that these energies lack. r²SCAN+rVV10's mean errors, with their shares of the enthalpies' mean size, were 0.17 eV (5%) for 19 sublimations of halides, 0.10 eV (9%) for 13 gaseous dimers and adducts, 0.31 eV (33%) for 9 gas reactions that each exchange two to four F for Cl (half of it from InF₃ alone) and 0.33 eV (35%) for 4 reactions that form gaseous acetylacetonates. In the first two groups its values mostly lie above the enthalpies. On r²SCAN+rVV10's structures the four shares were 4, 8, 50 and 52% in HSE06-D3(BJ); 11, 10, 39 and 46% in rev-vdW-DF2; 43, 42, 41 and 53% in RPBE; 4, 5, 35 and 24% in ωB97M-V.", "Energies are electronic ones, extrapolated to no smearing, with no zero-point, thermal or entropy terms and no spin–orbit coupling. They hold for this slab and coverage, and the slab's size wasn't varied for this case.", "These are differences between minima. No barrier was calculated, nor any decomposition of the ligands, and each gas is the one written molecule, though some would condense or form larger ones."], "doubts": ["Its Cl are crowded, as close as about 3 Å, so taking one off also releases strain."], "values": [{"quantity": "energy for the atom to leave as its plain halide", "definition": "[the starting surface] → [the surface without its Hf atom and 4 Cl] + HfCl₄", "eV": {"r²SCAN+rVV10": 2.27, "HSE06-D3(BJ)": 2.53, "rev-vdW-DF2": 1.85, "RPBE": 0.02, "ωB97M-V": 2.51}, "agreement": "The 4 methods with dispersion agree on the sign, and span 0.68 eV, or 30% of r²SCAN+rVV10's value."}, {"quantity": "energy of the whole removal from this site", "definition": "[the starting surface] + 2 SMe₂ → [the surface without its Hf atom and 4 Cl] + HfCl₄(SMe₂)₂", "eV": {"r²SCAN+rVV10": 0.58, "HSE06-D3(BJ)": 0.87, "rev-vdW-DF2": 0.38, "ωB97M-V": 0.82}}], "notes": ["In 144 relaxations, from the site as it was prepared, the potential found no minimum for the Hf atom with 1 SMe₂ on it, or for a state on the way to it. Most often a ligand was no longer bonded to the reacting atom. So the values that need it aren't given.", "In 144 relaxations, from the site as it was prepared, the potential found no minimum for the Hf atom with 2 SMe₂ on it, or for a state on the way to it. Most often a ligand was no longer bonded to the reacting atom. So the values that need it aren't given.", "Around the vacancy, 1 of the surface's own O has changed site. That state's energy includes this, on which the methods can differ much."], "states": {"about": "All of these are r²SCAN+rVV10's, unless a key names another method. An atom's number is its place in the cell, and a bonded neighbour is any atom within about 1.3 times the sum of the covalent radii. A slab's gap and edges are those of the whole thin slab at its k-points, surface states and underside included, so they aren't the material's own. Where a molecule has no bound empty level, its LUMO is a state of its box. The dipole is the whole cell's, and is positive where its positive end is on top. Numbers differ from state to state. Positions are those of the reacting atom, its ligands and their bonded neighbours, or of the atoms around a vacancy, with the vacuum along +z.", "each": [{"state": "the starting surface", "formula": "Hf₃₆O₆₀Cl₂₄", "other_starts_relaxed_by_dft_lie_higher_by_eV": [0.72, 0.72, 0.75, 0.76], "bonded_neighbours_Å": {"Hf107": "O104 2.06, Cl109 2.29, Cl110 2.34, Cl120 2.50, Cl114 2.52, Cl116 2.86"}, "bonds_that_tie_it_to_the_surface_Å": {"Hf107": [2.06, 2.5, 2.52, 2.86]}, "bader_charges_e": {"Hf107": 2.5}, "gap_eV": {"r²SCAN+rVV10": 3.55, "HSE06-D3(BJ)": 4.51}, "band_edges_from_the_vacuum_eV": {"r²SCAN+rVV10": {"highest_filled": -7.9, "lowest_empty": -4.36}, "HSE06-D3(BJ)": {"highest_filled": -8.5, "lowest_empty": -4.0}}, "dipole_e_Å": -0.1, "positions_Å": "O104 6.71 9.08 15.71; Hf107 6.29 8.54 17.65; Cl109 7.94 8.76 19.23; Cl110 4.61 7.65 19.00; Cl114 7.03 6.25 16.92; Cl116 3.93 8.69 16.04; Cl120 5.54 10.93 17.63"}, {"state": "SMe₂", "formula": "C₂H₆S", "bader_charges_e": {"S1": 0.01}}, {"state": "the surface without its Hf atom and 4 Cl", "formula": "Hf₃₅O₆₀Cl₂₀", "other_starts_relaxed_by_dft_lie_higher_by_eV": [0.0, 0.34, 0.34, 0.5], "bonded_neighbours_Å": {"Cl115": "Hf94 2.48, Hf101 2.60", "O104": "Hf88 1.93, Hf101 1.98", "Hf101": "O104 1.98, O98 1.98, O77 2.00, O93 2.15, O87 2.29, Cl115 2.60", "Hf94": "O99 2.06, O85 2.11, O82 2.12, O93 2.16, O73 2.22, Cl115 2.48, Cl111 2.68", "Cl108": "Hf59 2.53, Hf89 2.55", "Cl109": "Hf95 2.54, Hf100 2.62", "Hf89": "O105 2.04, O80 2.05, O85 2.20, O83 2.25, O71 2.34, Cl114 2.38, Cl108 2.55", "Hf88": "O104 1.93, O84 2.08, O92 2.14, O79 2.20, O72 2.24, O87 2.26, Cl113 2.69"}, "gap_eV": {"r²SCAN+rVV10": 3.48, "HSE06-D3(BJ)": 4.45}, "dipole_e_Å": 0.34, "positions_Å": "Hf88 2.24 9.04 14.48; Hf89 7.80 5.41 14.71; Hf94 8.46 9.37 14.71; Hf101 5.12 10.62 14.81; O104 3.85 9.27 15.52; Cl108 5.81 6.82 13.96; Cl109 3.71 5.14 16.27; Cl115 6.57 9.03 16.29"}, {"state": "HfCl₄(SMe₂)₂", "formula": "HfC₄H₁₂S₂Cl₄", "other_starts_relaxed_by_dft_lie_higher_by_eV": [0.08], "bonded_neighbours_Å": {"Hf1": "Cl4 2.35, Cl2 2.35, Cl5 2.40, Cl3 2.40, S6 2.78, S15 2.78"}, "bader_charges_e": {"Hf1": 2.42, "Cl2": -0.64, "Cl3": -0.66, "Cl4": -0.64, "Cl5": -0.66, "S6": -0.06, "S15": -0.06}, "homo_lumo_gap_eV": {"r²SCAN+rVV10": 4.38, "HSE06-D3(BJ)": 5.27}, "positions_Å": "Hf1 10.35 8.24 7.77; Cl2 8.53 8.18 6.28; Cl3 11.09 10.48 7.35; Cl4 11.98 7.09 6.52; Cl5 9.68 6.46 9.23; S6 8.70 9.64 9.51; C7 7.20 8.66 9.70; C8 8.02 11.02 8.57; H9 6.83 8.35 8.72; H10 7.45 7.78 10.29; H11 6.45 9.26 10.22; H12 7.24 11.49 9.17; H13 7.63 10.67 7.62; H14 8.83 11.73 8.40; S15 12.26 8.50 9.77; C16 13.72 9.22 9.00; C17 12.90 6.84 10.08; H18 13.95 8.69 8.08; H19 14.55 9.17 9.70; H20 13.49 10.26 8.78; H21 12.11 6.28 10.58; H22 13.16 6.36 9.14; H23 13.77 6.92 10.74"}, {"state": "HfCl₄", "formula": "HfCl₄", "bonded_neighbours_Å": {"Hf1": "Cl5 2.30, Cl4 2.30, Cl2 2.30, Cl3 2.30"}, "bader_charges_e": {"Hf1": 2.39, "Cl5": -0.6}}]}, "run_times": ["r²SCAN+rVV10 relaxation in our DFT code, with the learned potential PET-MAD choosing the steps, 17 runs (115 to 120 atoms): 49 to 124 s each on 16 vCPUs (AMD EPYC, AMD EPYC 9755).", "r²SCAN+rVV10 single point in our DFT code, with a search for lower electronic states, 17 runs (115 to 120 atoms): 109 to 306 s each on 16 vCPUs (AMD EPYC, AMD EPYC 9755).", "search for low forms with the learned potential PET-MAD and D3(BJ), 3 runs (115 to 120 atoms): 860 to 2,936 s each on 16 vCPUs (AMD EPYC, Intel Xeon).", "search for low forms with the learned potential PET-MAD and D3(BJ), 3 runs (115 to 120 atoms): 1,703 to 2,134 s each on 32 vCPUs (AMD EPYC, Intel Xeon).", "rev-vdW-DF2 single point in our DFT code, with a search for lower electronic states, 3 runs (115 to 120 atoms): 59 to 175 s each on 16 vCPUs (AMD EPYC, AMD EPYC 9755).", "RPBE single point in our DFT code, with a search for lower electronic states, 3 runs (115 to 120 atoms): 42 to 152 s each on 16 vCPUs (AMD EPYC, AMD EPYC 9755).", "HSE06-D3(BJ) single point in our DFT code, with a search for lower electronic states (120 atoms): 22 s on one H100.", "ωB97M-V single point in our DFT code, with a search for lower electronic states (120 atoms): 77 s on one H100.", "search for a molecule's low forms with the learned potential OrbMol-v2, 3 runs (5 to 23 atoms): 9 to 51 s each on 8 vCPUs (Intel Xeon).", "r²SCAN+rVV10 relaxation of a molecule in our DFT code, with the learned potential OrbMol-v2 choosing the steps, 4 runs (5 to 23 atoms): 17 to 62 s each on 16 vCPUs (AMD EPYC, Intel Xeon).", "r²SCAN+rVV10 single point of a molecule in our DFT code, with a search for lower electronic states, 2 runs (5 to 9 atoms): 41 s each on 8 vCPUs (AMD EPYC).", "rev-vdW-DF2 single point of a molecule in our DFT code, with a search for lower electronic states, 2 runs (5 to 9 atoms): 22 to 23 s each on 8 vCPUs (AMD EPYC).", "RPBE single point of a molecule in our DFT code, with a search for lower electronic states, 2 runs (5 to 9 atoms): 12 s each on 8 vCPUs (AMD EPYC).", "HSE06-D3(BJ) single point of a molecule in our DFT code, with a search for lower electronic states (9 atoms): 29 s on 8 vCPUs (AMD EPYC).", "ωB97M-V single point of a molecule in our DFT code, with a search for lower electronic states (9 atoms): 81 s on 8 vCPUs (AMD EPYC).", "HSE06-D3(BJ) single point in our DFT code, with a search for lower electronic states (115 atoms): 23 s on one H200.", "ωB97M-V single point in our DFT code, with a search for lower electronic states (115 atoms): 60 s on one H200.", "r²SCAN+rVV10 single point of a molecule in our DFT code, with a search for lower electronic states, 2 runs (23 atoms): 61 to 114 s each on 16 vCPUs (AMD EPYC, AMD EPYC 9755).", "rev-vdW-DF2 single point of a molecule in our DFT code, with a search for lower electronic states (23 atoms): 97 s on 16 vCPUs (Intel Xeon).", "RPBE single point of a molecule in our DFT code, with a search for lower electronic states (23 atoms): 62 s on 16 vCPUs (Intel Xeon).", "HSE06-D3(BJ) single point of a molecule in our DFT code, with a search for lower electronic states, 2 runs (5 to 23 atoms): 12 to 16 s each on one H100.", "ωB97M-V single point of a molecule in our DFT code, with a search for lower electronic states (23 atoms): 30 s on one H100.", "ωB97M-V single point of a molecule in our DFT code, with a search for lower electronic states (5 atoms): 16 s on one H200.", "HSE06-D3(BJ) single point in our DFT code, with a search for lower electronic states (115 atoms): 547 s on 16 vCPUs (AMD EPYC).", "ωB97M-V single point in our DFT code, with a search for lower electronic states (115 atoms): 2,744 s on 16 vCPUs (AMD EPYC)."]}